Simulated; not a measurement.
{"series": "Pt(CH3)* → Pt(CH2)* + H*, on the clean faces of conductors", "what_changes": "the face", "about": "These values are gathered from the members' own records, and the series may have further members that aren't given here. A pair of members is compared in the methods that have both. The methods disagree on it if two put it in opposite orders, each by more than any stated margin, and it's otherwise too close to tell if one is within that margin. Signs are counted likewise. A percentage is null where the mean size is within the margin. Agreement between methods doesn't show that they're right.", "quantities": [{"quantity": "the reaction's energy, in eV", "methods_and_checks": ["Plane-wave PAW DFT. rev-vdW-DF2 made the structures and vibrations, from starts that learned potentials proposed, and r²SCAN+rVV10, optB88-vdW and RPBE are single points on those structures. optB88-vdW is close kin to rev-vdW-DF2, so their agreement shows little, and RPBE has no dispersion, so it binds large fragments too weakly. A star marks what is adsorbed. Each fragment is alone in its cell on a clean face, where a film that grows is crowded and rough. Energies are electronic, with no zero-point energy unless they say so. Against 9 binding energies of H, O and small molecules on Ru, Rh and Ir, derived from measurements, the mean absolute error was 0.33 eV (29% of the mean size) in rev-vdW-DF2, 0.49 (43%) in r²SCAN+rVV10, 0.33 (29%) in optB88-vdW and 0.29 (25%) in RPBE. In rev-vdW-DF2, all of them were too strong. RPBE's error is mostly that of NH₃ and two alkanes, which it binds too weakly or not at all. In rev-vdW-DF2, 7 differences between them of over 0.2 eV (0.61 on average) were 25% off, and 100% had the right sign. So rev-vdW-DF2 missed our pass mark (0.2 eV and 25%, with differences under 50% off and 85% right in sign). Trends between faces are barely tested. No measured case had a halogen, a precursor or a large ligand, or was on Mo or a compound. In all 26 whole reactions that were checked against tabulated enthalpies (of metal halides, carbonyls and RuO₄), all four methods put the way from the gaseous precursor to the film too far uphill, by a mean 1.6 to 1.9 eV a molecule (47% to 57% of the mean size). Their spread doesn't show this error, and how it's shared among the steps is unknown."], "members": [{"member": "Pt(111)", "rev-vdW-DF2": 0.04, "r²SCAN+rVV10": -0.08, "optB88-vdW": 0.11, "RPBE": 0.33}, {"member": "PtSi(011)", "rev-vdW-DF2": 0.05, "r²SCAN+rVV10": -0.05, "optB88-vdW": 0.09, "RPBE": 0.41}], "agreement": {"margin": 0.05, "all methods but RPBE": {"on_each_member's_sign": {"agree": 0, "disagree": 1, "too_close_to_tell": 1}, "on_each_pair's_order": {"agree": 0, "disagree": 0, "too_close_to_tell": 1}}, "all methods": {"on_each_member's_sign": {"agree": 0, "disagree": 1, "too_close_to_tell": 1}, "on_each_pair's_order": {"agree": 0, "disagree": 0, "too_close_to_tell": 1}}, "r²SCAN+rVV10 against rev-vdW-DF2": {"on_each_member's_sign": {"agree": 0, "disagree": 0, "too_close_to_tell": 2}, "on_each_pair's_order": {"agree": 0, "disagree": 0, "too_close_to_tell": 1}, "mean_difference": -0.11, "mean_absolute_difference_as_percent_of_the_mean_size": null, "mean_absolute_difference_in_changes_between_members_as_percent_of_their_mean_size": null}, "optB88-vdW against rev-vdW-DF2": {"on_each_member's_sign": {"agree": 0, "disagree": 0, "too_close_to_tell": 2}, "on_each_pair's_order": {"agree": 0, "disagree": 0, "too_close_to_tell": 1}, "mean_difference": 0.055, "mean_absolute_difference_as_percent_of_the_mean_size": null, "mean_absolute_difference_in_changes_between_members_as_percent_of_their_mean_size": null}, "RPBE against rev-vdW-DF2": {"on_each_member's_sign": {"agree": 0, "disagree": 0, "too_close_to_tell": 2}, "on_each_pair's_order": {"agree": 0, "disagree": 0, "too_close_to_tell": 1}, "mean_difference": 0.325, "mean_absolute_difference_as_percent_of_the_mean_size": null, "mean_absolute_difference_in_changes_between_members_as_percent_of_their_mean_size": null}}}, {"quantity": "the barrier, as the rise from the reactants to the highest of them, the top and the products, in eV", "methods_and_checks": ["Plane-wave PAW DFT. rev-vdW-DF2 made the structures and vibrations, from starts that learned potentials proposed, and r²SCAN+rVV10, optB88-vdW and RPBE are single points on those structures. optB88-vdW is close kin to rev-vdW-DF2, so their agreement shows little, and RPBE has no dispersion, so it binds large fragments too weakly. A star marks what is adsorbed. Each fragment is alone in its cell on a clean face, where a film that grows is crowded and rough. Energies are electronic, with no zero-point energy unless they say so. Against 15 barriers of small molecules on Ru, Rh, Ir and NiAl, derived from measurements (three are those of functionals that match molecular beams, one of them RPBE), the mean absolute error was 0.41 eV (46% of the mean size) in rev-vdW-DF2, 0.50 (55%) in r²SCAN+rVV10, 0.35 (39%) in optB88-vdW and 0.16 (18%) in RPBE. On average rev-vdW-DF2 put the 7 from the gas 0.56 eV (77%) too low, the 5 splittings on the surface 0.29 eV (31%) too low and the 3 recombinations 0.28 eV (22%) too high. In rev-vdW-DF2, 29 differences between them of over 0.2 eV (0.87 on average) were 58% off, and 86% had the right sign. So rev-vdW-DF2 missed our pass mark (0.2 eV and 25%, with differences under 50% off and 85% right in sign). RPBE met it. Trends between faces are barely tested. No measured case had a halogen, a precursor or a large ligand, or was on Mo or a silicide. In all 26 whole reactions that were checked against tabulated enthalpies (of metal halides, carbonyls and RuO₄), all four methods put the way from the gaseous precursor to the film too far uphill, by a mean 1.6 to 1.9 eV a molecule (47% to 57% of the mean size). Their spread doesn't show this error, and how it's shared among the steps is unknown."], "members": [{"member": "Pt(111)", "rev-vdW-DF2": 0.79, "r²SCAN+rVV10": 0.79, "optB88-vdW": 0.85, "RPBE": 1.02}, {"member": "PtSi(011)", "rev-vdW-DF2": 0.82, "r²SCAN+rVV10": 0.78, "optB88-vdW": 0.87, "RPBE": 0.97}], "agreement": {"margin": 0.05, "all methods but RPBE": {"on_each_member's_sign": {"agree": 2, "disagree": 0}, "on_each_pair's_order": {"agree": 0, "disagree": 0, "too_close_to_tell": 1}}, "all methods": {"on_each_member's_sign": {"agree": 2, "disagree": 0}, "on_each_pair's_order": {"agree": 0, "disagree": 0, "too_close_to_tell": 1}}, "r²SCAN+rVV10 against rev-vdW-DF2": {"on_each_member's_sign": {"agree": 2, "disagree": 0}, "on_each_pair's_order": {"agree": 0, "disagree": 0, "too_close_to_tell": 1}, "mean_difference": -0.02, "mean_absolute_difference_as_percent_of_the_mean_size": 2.5, "mean_absolute_difference_in_changes_between_members_as_percent_of_their_mean_size": null}, "optB88-vdW against rev-vdW-DF2": {"on_each_member's_sign": {"agree": 2, "disagree": 0}, "on_each_pair's_order": {"agree": 0, "disagree": 0, "too_close_to_tell": 1}, "mean_difference": 0.055, "mean_absolute_difference_as_percent_of_the_mean_size": 6.8, "mean_absolute_difference_in_changes_between_members_as_percent_of_their_mean_size": null}, "RPBE against rev-vdW-DF2": {"on_each_member's_sign": {"agree": 2, "disagree": 0}, "on_each_pair's_order": {"agree": 0, "disagree": 0, "too_close_to_tell": 1}, "mean_difference": 0.19, "mean_absolute_difference_as_percent_of_the_mean_size": 23.6, "mean_absolute_difference_in_changes_between_members_as_percent_of_their_mean_size": null}}}]}